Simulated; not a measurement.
{"formula": "Ba2MgTaO6", "space_group": "Fm-3m", "property": "magnetic ordering temperature, exchange couplings and magnons", "method": {"name": "r²SCAN linear response, with a classical Monte Carlo", "program": "The DFT code and UppASD 6.0.2"}, "notes": ["These values belong to the calculated collinear order, which may well not be the real one, and another order would have others.", "The spins are turned slightly, with all the electrons free to relax, and the energy is mapped on E = −Σ J e·e over pairs of unit vectors, so a positive J favours parallel spins.", "The Curie–Weiss temperature is much rougher than an ordering temperature, and can have the wrong sign where couplings compete.", "A coupling's neighbours are the number of such pairs that an atom of its first site has, on average.", "The values leave out spin–orbit coupling.", "The remaining notes are on the crystal's structure and ground state.", "r²SCAN can give a metal moments that are too large, or that the real one lacks, and can choose the wrong order."], "caution": "Some of these results are doubtful; see the notes after them.", "values": {"curie_temperature_K": 124, "mean_field_temperature_K": 166, "curie_weiss_temperature_K": 166, "model_keeps_the_order": true, "magnon_bandwidth_meV": 827, "spin_wave_stiffness_meV_Å2": 707, "exchange_stiffness_pJ_per_m": 2.1, "mean_spins_with_what_they_induce_μB": {"O": 0.17}, "chief_couplings": [{"pair": "O–O", "distance_Å": 2.82, "neighbours": 4, "J_meV": 5.32}, {"pair": "O–O", "distance_Å": 2.98, "neighbours": 4, "J_meV": 3.08}, {"pair": "O–O", "distance_Å": 3.98, "neighbours": 1, "J_meV": 2.93}, {"pair": "O–O", "distance_Å": 4.1, "neighbours": 4, "J_meV": 1.49}, {"pair": "O–O", "distance_Å": 5.02, "neighbours": 16, "J_meV": -0.85}, {"pair": "O–O", "distance_Å": 5.8, "neighbours": 8, "J_meV": 1.51}, {"pair": "O–O", "distance_Å": 5.8, "neighbours": 4, "J_meV": 0.31}]}, "structure": {"cell": {"a": 8.199}, "sites": [["Ba", "8c", 0.25, 0.25, 0.25], ["Mg", "4a", 0, 0, 0], ["Ta", "4b", 0.5, 0.5, 0.5], ["O", "24e", 0.2572, 0, 0]], "relaxed_in": "r²SCAN", "starting_structure": "a calculated one from the Alexandria database"}, "ground_state": {"method": "r²SCAN", "program": "dft", "energy_above_hull_meV_per_atom": 77, "magnetic_order": "ferromagnetic"}, "notes_on_the_results": {"notes": ["No d or f shell in it has a moment of over 0.25 μB, so the model takes the atoms with the largest moments for its spins. Such moments needn't act as rigid spins, so its temperatures may be far off.", "An oxide or a halide without a gap is often a false metal, whose couplings can be far from the real crystal's.", "In this calculation it is a metal.", "All of one atom's couplings add up to: O +42.8 meV. The model fades them out between 12 and 24 Å, and each sum is of the faded ones, though the chief couplings are given whole.", "In the model this order is stable against every small turn, so no spiral, canting or other order lies lower.", "Moments this small change their size as they turn, which the model leaves out, so the temperatures may be wrong by a factor of two or more. Couplings that oppose this order cancel 35% of those that favour it. The Monte Carlo's figure is sensitive to errors in that share.", "The magnons are from linear spin-wave theory without anisotropy. The higher magnons would be broadened by the electrons' spin flips. The model holds these small moments at a fixed size, so its magnons may be far off.", "The response is on a k-mesh of 729 points, with a smearing of 0.1 eV.", "A metal's distant couplings converge slowly. In our test on 142 metals of up to 16 atoms, by the force theorem, a k-mesh 1.5 times as fine, with the couplings faded out by 36 Å, changed the mean-field temperature by a median 1%. It changed those stiffnesses and magnon speeds that we would give as values by a median 3%, and one in ten by over 14%, and it reversed the order's stability against small turns in 9 of the metals.", "The remaining notes are on the crystal's structure and ground state.", "The crystal's carriers and moments are those of holes in its anions' p bands. A functional without exact exchange spreads such holes too far, and so can a hybrid on the same symmetric structure. A real crystal would probably trap them, on single anions or in bonds between two, and not be a magnetic metal."]}, "run_times": {"this_property": ["r²SCAN single point (10 atoms, 5×5×5 k-mesh, spin-polarised, light settings): 7 s on 4 vCPUs (AMD EPYC).", "r²SCAN single point with exchange couplings (10 atoms, 9×9×9 k-mesh, spin-polarised): 4.9 min on 4 vCPUs (Intel Xeon).", "UppASD, classical Heisenberg Monte Carlo temperature scan with the model's ground state and spin waves (6 spins and 7,578 couplings per cell, supercells of some thousands of spins): 5.8 min on 4 vCPUs (AMD EPYC).", "Together these used 43 vCPU-minutes."]}}